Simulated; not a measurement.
{"formula": "CsGa7", "space_group": "R-3m", "property": "Seebeck coefficient against doping and temperature", "of": {"carriers": "holes"}, "method": {"name": "Boltzmann equation at a constant relaxation time, on HSE06's bands with spin–orbit coupling, as our own script fitted them to its levels and r²SCAN's", "program": "The DFT code and BoltzTraP2 26.3.1", "known_error": "In our tests on five undoped semimetals at 300 K, it had the wrong sign in two, and missed the measured coefficients by 8 to 79 μV/K, while it gave another, Fe₂VAl, a false gap of about 1 eV. In later tests with the DFT code on ScAs and WSi₂, whose bands overlap by over 1 eV, it had the right signs, and missed their small coefficients by up to 7 μV/K. Our only test on a doped crystal whose bands overlap by over 0.1 eV in r²SCAN was Cu₃SbSe₄, which is really a semiconductor, and there it missed measured coefficients by up to 370 μV/K. Our checks add no k-points between the lines that a note describes, so a value can occasionally be off by several times what they show, above all where many bands cross near an edge, as in a supercell."}, "notes": ["Each mass is that of one parabolic band with as many holes and the same conductivity or Seebeck coefficient. Those are of the holes alone, and count the undoped crystal's own among them. The Seebeck mass is null where no such band was found.", "While one sign of carrier conducts, the coefficient depends on how the relaxation time changes with energy, and not on its length. The second set of values has scattering in proportion to the density of states, which in doped crystals missed measurements by more, nearly always falling short, and sometimes had the wrong sign. Among undoped semimetals it had the measured sign in CoSi, NbP, NbAs, TaAs and ScAs, but on r²SCAN's bands not in Fe₂VAl.", "Doping only moves the Fermi level in the static crystal's bands, which is crude at 10²¹ per cm³. Phonon drag and polarons are left out, and whether the crystal can be so doped or so heated isn't calculated."], "caution": "Some of these results are doubtful; see the notes after them.", "values": {"net_doping_per_cm3": [1e+18, 1e+19, 1e+20, 1e+21], "seebeck_coefficient_microvolt_per_K": {"300 K": [-35, -35, -36, 1], "600 K": [-47, -47, -48, 2], "900 K": [-52, -52, -51, 3]}, "seebeck_coefficient_with_scattering_by_density_of_states_microvolt_per_K": {"300 K": [43, 44, 56, -5], "600 K": [96, 96, 99, -10], "900 K": [105, 104, 102, -15]}, "seebeck_coefficient_by_axis_microvolt_per_K": {"a": {"300 K": [-34, -34, -35, 1], "600 K": [-45, -45, -45, 2], "900 K": [-49, -48, -48, 2]}, "c": {"300 K": [-49, -50, -55, null], "600 K": [-93, -93, -102, null], "900 K": [-125, -126, -135, null]}}, "conductivity_over_relaxation_time_1e18_per_ohm_m_s": {"300 K": [140, 140, 130, 91], "600 K": [130, 130, 120, 90], "900 K": [120, 120, 120, 89]}, "conductivity_over_relaxation_time_by_axis_1e18_per_ohm_m_s": {"a": {"300 K": [200, 200, 180, 140], "600 K": [190, 180, 180, 130], "900 K": [180, 180, 170, 130]}, "c": {"300 K": [21, 21, 19, null], "600 K": [18, 18, 16, null], "900 K": [16, 16, 14, null]}}, "undoped_seebeck_coefficient_microvolt_per_K": {"300 K": -35, "600 K": -47, "900 K": -52}, "undoped_seebeck_coefficient_with_scattering_by_density_of_states_microvolt_per_K": {"300 K": 43, "600 K": 96, "900 K": 105}, "undoped_seebeck_coefficient_by_axis_microvolt_per_K": {"a": {"300 K": -34, "600 K": -45, "900 K": -49}, "c": {"300 K": -49, "600 K": -93, "900 K": -125}}, "undoped_conductivity_over_relaxation_time_1e18_per_ohm_m_s": {"300 K": 140, "600 K": 130, "900 K": 120}, "undoped_conductivity_over_relaxation_time_by_axis_1e18_per_ohm_m_s": {"a": {"300 K": 200, "600 K": 190, "900 K": 180}, "c": {"300 K": 21, "600 K": 18, "900 K": 16}}, "undoped_carriers_of_each_sign_per_cm3": {"300 K": 5.7e+20, "600 K": 5.8e+20, "900 K": 6e+20}, "fermi_level_below_the_valence_band_top_eV": {"300 K": [0.8, 0.8, 0.81, 1.37], "600 K": [0.82, 0.82, 0.84, 1.36], "900 K": [0.85, 0.85, 0.87, 1.35]}, "conductivity_mass_in_electron_masses": {"300 K": [0.23, 0.23, 0.23, 0.31], "600 K": [0.23, 0.23, 0.23, 0.31], "900 K": [0.23, 0.23, 0.24, 0.32]}, "seebeck_mass_in_electron_masses": {"300 K": [0.11, 0.11, 0.11, null], "600 K": [0.11, 0.11, 0.11, null], "900 K": [0.11, 0.11, 0.11, null]}, "highest_power_factor_over_relaxation_time_1e10_W_per_m_K2_s": {"300 K": null, "600 K": 0.15, "900 K": 0.072}, "doping_at_that_power_factor_per_cm3": {"300 K": null, "600 K": 9e+20, "900 K": 1e+21}, "seebeck_coefficient_at_that_power_factor_microvolt_per_K": {"300 K": null, "600 K": 4, "900 K": 3}, "overlap_of_these_bands_eV": 0.97}, "structure": {"cell": {"a": 6.644, "c": 28.889}, "sites": [["Cs", "6c", 0, 0, 0.1936], ["Ga", "6c", 0, 0, 0.4549], ["Ga", "18h", 0.1329, 0.8671, 0.6848], ["Ga", "18h", 0.1396, 0.8604, 0.0752]], "relaxed_in": "r²SCAN", "starting_structure": "a measured one from the Crystallography Open Database"}, "ground_state": {"method": "r²SCAN", "program": "dft", "energy_above_hull_meV_per_atom": 0, "magnetic_order": "none"}, "notes_on_the_results": {"notes": ["The bands are r²SCAN's, corrected by a fit to HSE06's own levels at 46 k-points. Near the edges the fit misses a point that is left out of it by about 20 meV, on average.", "The bands have an overlap of 0.97 eV. A narrow gap or an overlap can change much with the method, and these results with it.", "Within 0.3 eV of their top, the valence bands have maxima at a point near k = (0, 0.04, 0.37) (2 valleys). Here k is in the reciprocal axes of the conventional cell. Valleys with a barrier of under 15 meV between them count as one. Where two bands cross, the interpolation can make the crossing look like a valley.", "The sums count the calculated bands' states within 1.2 eV of the band edges, with BoltzTraP2's limit on the Fermi function's argument (fd._FD_XMAX) set to 60. For the second set, our script finds the mean squared velocity at each energy in bins of 0.005 meV, on up to eight randomly shifted k-meshes.", "BoltzTraP2 interpolated the bands from 2,107 k-points that symmetry leaves distinct, and misses further points in and around the overlap by about 4 meV. The crystal's lattice planes lie up to 9.6 Å apart, so each k-point near a band edge was put on a line of 12 across the zone, at right angles to those planes. As a check, the sums were repeated with lines of half as many, and with a Fourier series that is smoother from one line to the next, and on a coarser mesh of the interpolated bands, each time with other random shifts. That changes the given tables of Seebeck coefficients and conductivities by 2% or less, with a coefficient's size taken as at least 86 μV/K and at most 500. Any that it changes by over 5%, or doesn't give, is null, as is an axis's coefficient wherever its conductivity is. So is any mass or power factor that rests on one, or itself changes by over 10%, or whose best doping isn't settled. The values along an axis are null wherever it conducts under 2% as well as the best, since the fit's errors of a few meV can exceed the bands' own dispersion along it.", "If the real crystal has a gap, even HSE06 may leave it too narrow or closed, since the structure was relaxed without one, which can move the bonds that set it.", "The undoped crystal's own electrons and holes change the coefficient by 10 μV/K or more up to 10²⁰ per cm³ at 300 K, up to 10²⁰ at 600 K and up to 10²⁰ at 900 K, and the second set's often at heavier doping and lower temperature too. Those values, of which some even have their sign reversed, hang on the overlap, and on giving electrons and holes the same relaxation time.", "The undoped values hang on the overlap, and the coefficient above all on the assumption that electrons and holes have the same relaxation time. At 300, 600 and 900 K the two sets disagree even in its sign, so the bands alone don't settle it.", "The values without an axis are for grains of all orientations side by side. It can conduct under 5% as well along c as it does at best, so the coefficient there is of little use, and a few carriers of the other sign can set it.", "The highest power factor is sought among the dopings of 10¹⁷ to 10²¹ per cm³ that give the coefficient the carriers' own sign, and leave the Fermi level within 0.5 eV of the overlap. At 600 and 900 K its coefficient is under 100 μV/K in size, so the carriers' own conduction of heat would leave a poor thermoelectric."]}, "run_times": {"this_property": ["r²SCAN+SOC single point with band energies, 14 runs (16 atoms, 196 k-points): from 25 s (bands at 55 k-points) to 2.4 min (bands at 65 k-points) on 16 vCPUs, summing to 15 min.", "Gaussian-process model of a hybrid's correction to the bands, 4 runs: 1 to 2 s each on 4 vCPUs (AMD EPYC), summing to 7 s.", "HSE06+SOC single point with band energies, 7 runs (16 atoms, 16 k-points, bands at 6 k-points, light settings): 2.9 to 4.4 min each on 32 vCPUs (Intel Xeon), summing to 25 min.", "r²SCAN+SOC single point with band energies, 20 runs (16 atoms, 196 k-points): from 44 s to 6.2 min (both of those: bands at 75 k-points) on 16 vCPUs (Intel Xeon), summing to 56 min.", "BoltzTraP2, band interpolation and Boltzmann transport, 4 runs (16 atoms, 11 bands): from 35 s to 54 s (both of those: 2,107 irreducible k-points) on 4 vCPUs, summing to 3.0 min.", "BoltzTraP2, band interpolation and search for valleys (16 atoms, 11 bands, 628 irreducible k-points): 9 s on 4 vCPUs (AMD EPYC).", "Together these used 33 vCPU-hours."]}}